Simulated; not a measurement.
{"formula": "Cs3ZnMn2Cl9", "space_group": "R3m", "property": "relaxed structure and formation energy", "method": {"name": "r²SCAN+U+rVV10 (U = 1.7 eV on Mn)", "program": "dft", "known_error": "On oxides and halides with a U in our tests, it missed measured formation enthalpies by 0.03 eV per atom and volumes by 2% on average. Its competing phases and elements may have used any of our builds. Put on one zero, their energies agreed within 0.13 meV per atom in nine of ten, but about one magnetic run in fifty ended in another state."}, "notes": ["A learned potential took the relaxation's first steps, and DFT finished it. No distortion of lower symmetry was looked for, except any that an order of spins or orbitals brings, so the crystal may be unstable against one.", "The hull is built from a list of measured and predicted phases of these elements, in the same method. Most of those were relaxed by a learned potential and then loosely by DFT, which in a few left the potential's cell as it was.", "The energies of the metals with a U, and of O₂, F₂ and Cl₂, each have a shift that is fitted to measured formation enthalpies.", "A label such as Cs1 counts that element's sites, in the structure's order.", "The formation energy is relative to bcc Cs, hcp Zn, Mn's fitted energy and Cl₂'s fitted energy.", "Our list of phases has no other structure of this formula, so none was compared.", "Its gap is called direct or indirect in the zone of the magnetic cell, which is twice as large as the crystal's primitive cell and folds its bands.", "In our tests on five chlorides and bromides, the gap in r²SCAN with a U was up to 1.5 eV too narrow.", "r²SCAN+U+rVV10 can choose the wrong magnetic order, or give one to a crystal that really has none."], "values": {"formation_energy_eV_per_atom": -1.913, "energy_above_hull_meV_per_atom": 8, "band_gap_eV": 3.73, "gap_is_direct": false, "least_direct_gap_eV": 3.74, "density_g_per_cm3": 3.69, "volume_Å3_per_atom": 26.79, "magnetic_order": "antiferromagnetic", "kind_of_order_is_decided_in_this_method": true, "net_moment_μB_per_formula_unit": 0.0, "dimensions_of_bonding": 3, "is_polar": true, "nearest_neighbours_Å": {"Zn–Cl": 2.46, "Mn–Cl": 2.52, "Cs–Cl": 3.59}, "neighbours": {"Cs1 and Cs3": "12 Cl at 3.60 to 3.73 Å [CsCl₁₂ anticuboctahedron]", "Cs2": "12 Cl (6 at 3.59, 3 at 3.63 and 3 at 3.65 Å) [CsCl₁₂ cuboctahedron]", "Zn": "6 Cl (3 at 2.46 and 3 at 2.48 Å) [ZnCl₆ octahedron]", "Mn1 and Mn2": "6 Cl at 2.52 to 2.55 Å [MnCl₆ octahedron, angles 85 to 94°]", "Cl1": "2 Mn at 2.53 and 2.55 Å (76° apart) and 4 Cs (2 at 3.60, 1 at 3.65 and 1 at 3.69 Å)", "Cl2 and Cl3": "1 Zn at 2.46 to 2.48 Å, 1 Mn at 2.52 to 2.53 Å (Zn–Cl–Mn 76 to 179°) and 4 Cs at 3.59 to 3.73 Å"}, "shortest_distances_of_other_pairs_Å": {"Zn–Mn": 3.09, "Mn–Mn": 3.14}, "lowest_mixture_of_other_formulas": [{"formula": "CsMnCl3", "space_group": "R-3m", "share_of_atoms": 0.667, "formation_energy_eV_per_atom": -1.982, "structure_is_from": "the Materials Project"}, {"formula": "CsZnCl3", "space_group": "Pnma", "share_of_atoms": 0.333, "formation_energy_eV_per_atom": -1.8, "structure_is_from": "our own calculations"}], "energy_above_that_mixture_meV_per_atom": 8}, "structure": {"cell": {"a": 7.188, "c": 26.944}, "sites": [["Cs", "3a", 0, 0, 0], ["Cs", "3a", 0, 0, 0.2206], ["Cs", "3a", 0, 0, 0.4405], ["Zn", "3a", 0, 0, 0.6056], ["Mn", "3a", 0, 0, 0.7205], ["Mn", "3a", 0, 0, 0.8368], ["Cl", "9b", 0.1604, 0.8396, 0.7778], ["Cl", "9b", 0.1636, 0.8364, 0.5545], ["Cl", "9b", 0.1752, 0.8248, 0.3283]], "relaxed_in": "r²SCAN+U+rVV10 (U = 1.7 eV on Mn)", "before_relaxation": {"source": "a calculated one, made by putting other elements into a structure from the Materials Project or the Crystallography Open Database and relaxing it with the learned potential PET-OMat", "space_group": "R3m", "cell": {"a": 7.38, "c": 27.427}, "sites": [["Cs", "3a", 0, 0, 0], ["Cs", "3a", 0, 0, 0.2201], ["Cs", "3a", 0, 0, 0.4419], ["Zn", "3a", 0, 0, 0.6054], ["Mn", "3a", 0, 0, 0.72], ["Mn", "3a", 0, 0, 0.8376], ["Cl", "9b", 0.1548, 0.8452, 0.7781], ["Cl", "9b", 0.1651, 0.8349, 0.5543], ["Cl", "9b", 0.1794, 0.8206, 0.3285]]}}, "notes_on_the_results": {"notes": ["Through its 6 Cl, Zn shares a face with 1 Mn, and corners with 3 Mn. Through its 6 Cl, Mn1 shares faces with 1 Zn and 1 Mn. Through its 6 Cl, Mn2 shares a face with 1 Mn, and corners with 3 Zn. That count leaves out Cs.", "Occupations of the d shells' natural orbitals, out of 1 for each spin, with U = 1.7 eV on Mn: Mn1, majority 1.00 × 3, 0.99 × 2 and minority 0.10 × 2, 0.03 × 3; Mn2, majority 1.00 × 3, 0.99 × 2 and minority 0.09 × 2, 0.03 × 3."]}, "run_times": {"relaxation_and_ground_state": ["r²SCAN+U+rVV10 single point, 5 runs (15 atoms, spin-polarised): from 24 s (25 k-points, light settings) to 44 s (32 k-points, light settings) on 4 vCPUs (Intel Xeon), summing to 2.4 min.", "r²SCAN+U+rVV10 single point, 10 runs (spin-polarised): from 13 s (30 atoms, 16 k-points, light settings) to 52 s (30 atoms, 64 k-points) on 16 vCPUs, summing to 3.4 min.", "r²SCAN+U+rVV10 relaxation, 3 runs (spin-polarised): from 13 s (15 atoms, 25 k-points, 5 steps) to 20 s (30 atoms, 15 k-points, 4 steps) on 16 vCPUs, summing to 49 s.", "r²SCAN+U+rVV10 single point with band energies, 2 runs (30 atoms, 64 k-points, spin-polarised): 2.1 min (bands at 10 k-points) and 2.4 min (bands at 50 k-points) on 16 vCPUs (Intel Xeon).", "Together these used 2.5 vCPU-hours."]}}